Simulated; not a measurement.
{"formula": "Cr4Mn5", "space_group": "I4/mmm", "property": "orbital make-up of the electronic states", "method": {"name": "r²SCAN, with Löwdin's projections of the states", "program": "our DFT code", "known_error": "In our tests on 61 crystals, our DFT code and VASP agreed within 0.05 eV on a centre and 1 point on a share nine times in ten, but another choice of orbitals often changes a share by 10 to 60% of itself, and typically moves a centre by 0.1 eV, or by 0.3 for an early metal's d and 0.7 for a metal's p."}, "notes": ["Our DFT code projects the states on free atoms' orbitals, made orthogonal by Löwdin's method, and our own script averages over energy, so counts and shares are approximate.", "A shell's centre is the mean energy of the middle 80% of its filled states, over all its element's atoms, and its marks are the means around their 10% and 90% points. Its count includes its share of the bonds, so a formally empty shell has one too.", "Energies are from the Fermi level, and states are counted down to −12 eV, or −17 for Cr 3d. A shell may have gaps between its marks, so its centre is a mean and needn't be a level. Weight in a distant band can pull a mark far out, and the centre too.", "Densities of states are of both spins, and are converged to about 5%, except beside narrow peaks and in dips. Those at the Fermi level are averaged over about 0.1 eV, so beside a steep edge they take in its tail.", "The rest of the states lies in shells that aren't named, such as most elements' outer s, or in no orbital, as between the atoms. Most metals' empty p shells aren't projected on, so their neighbours' counts and shares take in part of that weight.", "The remaining notes are on the crystal's structure and ground state.", "r²SCAN puts the magnetic metals Cr, Fe and Co too low in energy beside many of their compounds, so one that has been made can seem unstable, most of all where that element is among its competing phases.", "r²SCAN can give a metal moments that are too large, or that the real one lacks, and can choose the wrong order.", "r²SCAN's large moments on Cr or Mn made several metals' volumes over 5% too large in our tests."], "structure": {"cell": {"a": 9.266, "c": 2.989}, "sites": [["Cr", "8i", 0.3346, 0, 0], ["Mn", "2a", 0, 0, 0], ["Mn", "8h", 0.3323, 0.3323, 0]], "relaxed_in": "r²SCAN", "starting_structure": "a calculated one from the Alexandria database"}, "values": {"filled_shells": {"Cr 3d": {"electrons_per_atom": 5.0, "centre_eV": -2.51, "lower_mark_eV": -4.0, "upper_mark_eV": -1.3}, "Mn 3d": {"electrons_per_atom": 5.6, "centre_eV": -3.46, "lower_mark_eV": -4.5, "upper_mark_eV": -1.5}}, "states_at_the_fermi_level_per_eV_per_atom": 0.68, "mean_states_per_eV_per_atom_in_ranges_from_the_fermi_level": {"−1.5 to 0 eV": 0.51, "−0.3 to 0 eV": 0.63, "0 to 0.3 eV": 0.67, "0 to 1.5 eV": 1.24}, "shares_at_the_fermi_level_percent": {"Mn 3d": 48, "Cr 3d": 26, "the rest": 27}, "states_at_the_fermi_level_per_eV_per_atom_of_its_element": {"Cr 3d": 0.39, "Mn 3d": 0.59}}, "ground_state": {"method": "r²SCAN", "program": "our DFT code", "energy_above_hull_meV_per_atom": 30, "magnetic_order": "antiferromagnetic"}, "notes_on_the_results": {"notes": ["Within 1.5 eV of the Fermi level the density of states, per eV and atom and averaged over about 0.1 eV, is highest (2.09) at the upper end of that range. Within 1.5 eV of the Fermi level it is lowest (0.28) at −1.05 eV."]}, "run_times": {"this_property": ["Our DFT code, r²SCAN single point with density of states (18 atoms, 192 k-points, 1,078-point k-mesh for the density of states, spin-polarised): 95 s on 16 vCPUs (Intel Xeon)."]}}